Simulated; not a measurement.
{"material": "amorphous Si₅₉Al₄₁ oxynitride with 17% N", "family": "silicate, aluminate and oxynitride glasses", "design": {"Al": 41, "Mg": 0, "Sr": 0, "La": 0, "Y": 0, "Sc": 0, "Ta": 0, "Ti": 0, "nitrogen": 17}, "nominal_atomic_percent": {"Si": 22.23, "Al": 15.45, "O": 51.73, "N": 10.6}, "method": "A learned potential (a NEP fitted to r²SCAN) cooled 16 melts of about 399 atoms from 3841 K at 7 K/ps in LAMMPS. Anions were kept from pairing in the melts, and any percentage of N in the name is of the anions. The densities and neighbours are the potential's, at 300 K, over the 16 that stayed amorphous. The mean coordination counts the anions around a cation, which lie within 2.4 Å of Al and 2.1 Å of Si, or 0.1 Å more for nitrogen. The neighbours are counted in the same way. The rest are means over small cells, which the potential quenched faster. r²SCAN in the DFT code relaxed the atoms without spin, in a cell whose volume the potential had set, and HSE06 was run on the result. A gap lies between a cell's highest filled and lowest empty levels at Γ, so tail and defect states count. The formation energy is from the elements' crystals and O₂ and N₂ molecules, with no correction. The quench is many orders of magnitude faster than any real melt's, and the glass has no hydrogen or pores, so a deposited film may be denser or lighter. This composition may crystallise, unmix or lose nitrogen when it is really melted.", "check_against_measurements": {"summary": "This method's density was compared with 56 measurements on bulk silicate, aluminate and oxynitride glasses, of which 23 were new after the potential's last refit. It was 4% low on average and 11% low at worst, in the only glass with Ta, and a change between two glasses was off by 3.7% (root mean square). Only one glass had Ti, and every one with nitrogen also had Mg, Sr, Sc, Y or La. The number density is the same quantity over the known mean mass, so it has the same errors. No deposited film was compared, and nor was any gap, formation energy or coordination number.", "properties": {"density": {"bar": "met", "least_change_taken_as_resolved": "8%"}, "number density": {"bar": "met", "least_change_taken_as_resolved": "8%"}}}, "density_g_per_cm3": {"mean": 2.62, "standard_error": 0.007}, "atoms_per_nm3": {"mean": 78.225, "standard_error": 0.22}, "mean_coordination": {"mean": 4.091, "standard_error": 0.006}, "formation_energy_ev_per_atom": {"mean": -2.608, "standard_error": 0.011}, "r2scan_gap_ev": {"mean": 3.657, "standard_error": 0.131}, "hse06_gap_ev": {"mean": 4.628, "standard_error": 0.139}, "each_glass_density_g_per_cm3": [2.613, 2.613, 2.559, 2.668, 2.616, 2.634, 2.59, 2.605, 2.585, 2.648, 2.612, 2.658, 2.609, 2.625, 2.662, 2.624], "neighbours": {"Al": {"O": {"number": 3.524, "distance_angstrom": 1.817}, "N": {"number": 0.698, "distance_angstrom": 1.889}}, "Si": {"O": {"number": 2.999, "distance_angstrom": 1.639}, "N": {"number": 1.001, "distance_angstrom": 1.724}}}, "small_cells": {"asked": 6, "relaxed": 6, "with_hse06": 6, "whose_relaxation_ended_early": 0, "with_crystalline_order": 0}, "run_times": ["a learned potential's quench at 7 K/ps in LAMMPS, 4 melts to a run, 4 runs (398 to 401 atoms): 3,832 to 6,071 s each on 4 vCPUs (AMD EPYC).", "a learned potential's quench of 6 small cells in LAMMPS (77 atoms): 276 s on 4 vCPUs (AMD EPYC).", "r²SCAN relaxation, 6 runs (77 to 82 atoms): 18 to 38 s each on 16 vCPUs (AMD EPYC).", "r²SCAN single point, 6 runs (77 to 82 atoms): 6 to 13 s each on 16 vCPUs (AMD EPYC, Intel Xeon).", "HSE06 single point, 6 runs (77 to 82 atoms): 19 to 54 s each on 16 vCPUs (AMD EPYC, Intel Xeon)."]}